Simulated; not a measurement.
{"formula": "Sr2GdSbO6", "space_group": "P2_1/c", "property": "electronic permittivity and Born charges", "method": {"name": "HSE06 perturbation theory, with the ions held, on the structure from r²SCAN, in its magnetic order", "program": "dft", "known_error": "In our tests of HSE06 on 15 magnetic insulators, beside four in which it gave no value or didn't finish, the electronic permittivity was typically 6% from the measured one, and no crystal's mean error was much over 10%, except in two compounds of Eu, whose values were 20 and 51% too high."}, "notes": ["The indices and the reflectance, at normal incidence, hold well below the gap and above the vibrations, and the polarisability is by Clausius and Mossotti's relation. A single permittivity is a mean over directions, and the single index and the reflectance follow from the mean electronic permittivity. The principal indices are listed lowest first, and the birefringence is their spread.", "Tensors have x along a and y in the plane of a and b, and a Born tensor is that of the atom at its site's listed position, with a row for each direction of the field. An element's sites are numbered in the structure's order.", "The structure's stability wasn't tested in HSE06.", "The values leave out spin–orbit coupling.", "The remaining notes are on the crystal's structure and ground state.", "The gap in r²SCAN is typically 20 to 30% too narrow, by our tests.", "r²SCAN can choose the wrong magnetic order, or give one to a crystal that really has none."], "caution": "The crystal's structure or ground state is in some doubt; see the notes after the results.", "structure": {"cell": {"a": 5.841, "b": 5.915, "c": 10.124, "beta": 124.95}, "sites": [["Sr", "4e", 0.2594, 0.0367, 0.7504], ["Gd", "2a", 0, 0, 0], ["Sb", "2d", 0.5, 0, 0.5], ["O", "4e", 0.1863, 0.0241, 0.2674], ["O", "4e", 0.27, 0.6962, 0.0414], ["O", "4e", 0.3525, 0.2275, 0.0449]], "relaxed_in": "r²SCAN", "starting_structure": "a calculated one from the Open Quantum Materials Database"}, "values": {"electronic_permittivity": 3.63, "refractive_index": 1.9, "principal_refractive_indices": [1.9, 1.905, 1.908], "birefringence": 0.008, "reflectance_below_the_gap": 0.097, "electronic_polarisability_Å3_per_formula_unit": 16.0, "electronic_permittivity_tensor": [[3.64, 0, 0], [0, 3.63, 0], [0, 0, 3.61]], "born_charges_e": [{"site": "Sr", "mean": 2.48, "tensor": [[2.53, -0.11, -0.01], [-0.12, 2.48, 0.01], [0, 0.01, 2.44]]}, {"site": "Gd", "mean": 4.16, "tensor": [[4.16, -0.22, 0.34], [0.12, 4.15, 0.08], [-0.21, 0.13, 4.16]]}, {"site": "Sb", "mean": 4.93, "tensor": [[4.9, -0.19, -0.29], [0.11, 4.95, -0.05], [0.2, -0.11, 4.93]]}, {"site": "O1", "mean": -2.34, "tensor": [[-1.94, -0.05, -0.07], [-0.1, -1.78, 0.02], [-0.03, 0, -3.31]]}, {"site": "O2", "mean": -2.35, "tensor": [[-2.59, 0.74, 0.01], [0.73, -2.6, 0.07], [0.01, 0.01, -1.84]]}, {"site": "O3", "mean": -2.34, "tensor": [[-2.52, -0.7, 0.05], [-0.74, -2.65, 0.06], [0.03, 0.1, -1.84]]}]}, "ground_state": {"method": "r²SCAN", "program": "dft", "energy_above_hull_meV_per_atom": 0, "magnetic_order": "antiferromagnetic", "kind_of_order_is_decided_in_this_method": false}, "notes_on_the_results": {"notes": ["The remaining notes are on the crystal's structure and ground state.", "Learned potentials relaxed some other structures of this formula and put them higher, and DFT didn't calculate them, so one may still be lower.", "The magnetic order is undecided, since the lowest states are too close to rank with confidence.", "The gap depends on the order: in r²SCAN and on the same k-points, another state, with a net moment of 7.0 μB per formula unit, has a gap that is 0.17 eV narrower."]}, "run_times": {"this_property": ["HSE06 single point (20 atoms, 8 k-points, spin-polarised): 24 s on 16 vCPUs (AMD EPYC).", "HSE06 DFPT permittivity and Born charges with their ground state (20 atoms, 8 k-points, further k-points of its own for the field's response, spin-polarised): 8.3 min on 16 vCPUs (AMD EPYC).", "Together these used 2.3 vCPU-hours."]}}